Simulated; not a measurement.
{"formula": "LaYO3", "space_group": "Pnma", "property": "pair of antisites", "of": {"defect": "La and Y on each other's sites", "charge": 0}, "method": {"name": "r²SCAN supercell, relaxed in a fixed cell", "program": "dft", "known_error": "It wasn't checked against measurement; in seven tests a larger cell changed it by up to 0.34 eV, and may change it by more where the two atoms aren't neighbours or leave their sites."}, "notes": ["Two nearby atoms of unlike elements, from among La and Y, were exchanged in a supercell of 80 atoms that repeats every 11.8 Å, and all atoms were relaxed in the fixed cell.", "Only the neutral defect was calculated, though in a crystal with a gap a charged one may cost less.", "The remaining notes are on the crystal's structure and ground state.", "The gap in r²SCAN is typically 20 to 30% too narrow, by our tests."], "values": {"energy_to_exchange_two_nearby_atoms_eV": 0.98}, "structure": {"cell": {"a": 6.089, "b": 8.526, "c": 5.884}, "sites": [["La", "4c", 0.049, 0.25, 0.4843], ["Y", "4a", 0, 0, 0], ["O", "4c", 0.4405, 0.25, 0.6296], ["O", "8d", 0.1937, 0.569, 0.692]], "relaxed_in": "r²SCAN", "starting_structure": "a calculated one from the Materials Project"}, "ground_state": {"method": "r²SCAN", "program": "dft", "energy_above_hull_meV_per_atom": 16, "magnetic_order": "none"}, "notes_on_the_results": {"notes": ["The cheapest pair is La–Y (3.57 Å), whose exchange takes 0.98 eV.", "The mean distance to the atoms that were nearest to each site goes from 2.41 to 2.28 Å with Y on La's site (4 O, which end at 2.22 to 2.41 Å) and from 2.26 to 2.39 Å with La on Y's site (6 O). The distances that shorten by 0.4 Å or more, to under 3.6 Å, are 1 La–O from 3.11 to 2.56 Å and 1 O–Y from 3.11 to 2.48 Å.", "The crystal's gap in r²SCAN is 4.97 eV, and the swap leaves no level deep in it, and no free electrons or holes.", "A learned potential (PET-OMat) gave DFT its first guesses. It also pushed the atoms around this pair to look for other minima, and the lowest that it reached in that way led DFT to the same energy as another starting structure. Also relaxed: La–Y (3.72 Å), 0.03 eV higher; La–Y (3.48 Å) from a pushed guess, 0.05 eV higher; La–Y (3.97 Å), 0.07 eV higher; La–Y (3.48 Å) from its first guess, 0.08 eV higher."]}, "run_times": {"this_property": ["The learned potential PET-OMat, relaxations of a supercell with an antisite pair (80 atoms, 4 defect positions): 67 s on 16 vCPUs (AMD EPYC).", "r²SCAN relaxation in a fixed cell, 7 runs (80 atoms, 8 k-points): from 51 s (5 steps) to 69 s (7 steps) on 16 vCPUs (AMD EPYC), summing to 6.9 min.", "r²SCAN single point, 18 runs (80 atoms): from 45 s (16 k-points) to 61 s (8 k-points, spin-polarised) on 16 vCPUs (AMD EPYC), summing to 16 min.", "r²SCAN single point, 2 runs (20 atoms): 13 s (32 k-points) and 17 s (64 k-points) on 4 vCPUs (AMD EPYC).", "Together these used 6.4 vCPU-hours.", "Its runs, timed or not, include those on the perfect crystal."]}}